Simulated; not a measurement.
{"formula": "AgCu3F7", "space_group": "C2/m", "property": "Bader charges", "method": {"name": "r²SCAN+U (U = 3 eV on Cu), with Bader's analysis of the density", "program": "our DFT code", "known_error": "In our tests on over 100 crystals, our DFT code's and VASP's mean charges of an element differed by 0.01 e in the median, and by about 0.3 e at most, in perchlorates, where our DFT code's match a calculation with all the electrons."}, "notes": ["A Bader charge is not an oxidation state: in a salt it's usually smaller, and in an alloy it also counts how the atoms share the space.", "Our own script averages the atoms' charges, and gives any maximum of the density on a bond between two like atoms of a non-metal or metalloid to those atoms.", "The remaining notes are on the crystal's structure and ground state.", "In our tests on five chlorides and bromides, the gap in r²SCAN with a U was up to 1.5 eV too narrow. We have tested no fluoride, whose gap may be several eV too narrow.", "r²SCAN+U can choose the wrong magnetic order, or give one to a crystal that really has none.", "Where Cu is beyond divalent, the gap and the moments can be false: r²SCAN with a U gave both to LaCuO₃, whose films are paramagnetic metals (Wang et al., arXiv:2504.07369, 2025)."], "values": {"mean_charges_e": {"Ag": 0.82, "Cu": 1.44, "F": -0.73}, "mean_basin_volumes_Å3": {"Ag": 19.0, "Cu": 9.6, "F": 12.5}}, "structure": {"cell": {"a": 7.627, "b": 7.11, "c": 5.456, "beta": 113.99}, "sites": [["Ag", "2a", 0, 0, 0], ["Cu", "2b", 0, 0.5, 0], ["Cu", "4h", 0, 0.2789, 0.5], ["F", "2c", 0, 0, 0.5], ["F", "4i", 0.341, 0, 0.2663], ["F", "8j", 0.1193, 0.3, 0.2547]], "relaxed_in": "r²SCAN+U (U = 3 eV on Cu)", "starting_structure": "a calculated one from the Alexandria database"}, "ground_state": {"method": "r²SCAN+U", "program": "our DFT code", "energy_above_hull_meV_per_atom": 73, "magnetic_order": "antiferromagnetic"}, "run_times": {"this_property": ["Our DFT code, r²SCAN+U single point with Bader charges (22 atoms, 144 k-points, spin-polarised): 77 s on 16 vCPUs (AMD EPYC)."]}}